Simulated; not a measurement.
{"material": "amorphous Hf₅₅Sc₄₅ oxide", "nominal_atomic_percent": {"Hf": 19.82, "O": 63.96, "Sc": 16.22}, "how_its_cells_were_made": "The learned potential PET-MAD-S 1.6 cooled 6 melts of about 99 atoms (starting temperature 4100 to 4500 K) at 91 to 300 K/ps, with its pressure corrected to DFT's, to 45% of their starting temperature, and then to 300 K in a few ps. VASP, in r²SCAN+rVV10 without spin, then relaxed each glass's atoms and volume at 0 K. Springs kept the hot anions from pairing. So fast a quench leaves more disorder than a real glass has, and the composition may really crystallise or unmix.", "cell": "Number 5 of 6. One cell's values scatter about the glass's.", "atoms_in_the_cell": {"Hf": 19, "O": 62, "Sc": 16}, "structure": {"method": "A learned potential's quench, last relaxed in r²SCAN+rVV10 by our DFT code.", "cubic_cell_side_angstrom": 10.504, "positions_angstrom": {"Hf": [[4.0, 8.24, 7.65], [1.13, 1.49, 9.44], [3.6, 9.71, 0.31], [4.78, 5.66, 9.47], [9.56, 6.68, 2.04], [10.45, 4.52, 7.59], [1.84, 7.06, 5.45], [3.14, 0.87, 6.22], [1.18, 7.61, 10.07], [8.49, 1.69, 7.44], [1.3, 9.64, 3.04], [7.44, 4.09, 10.37], [8.48, 9.61, 3.25], [8.77, 6.92, 5.42], [6.25, 9.65, 5.68], [9.96, 1.86, 1.85], [6.98, 4.77, 7.35], [2.75, 6.58, 2.18], [0.4, 9.69, 7.05]], "O": [[10.22, 8.3, 3.16], [5.84, 5.46, 0.69], [4.97, 5.41, 7.48], [2.93, 0.06, 2.15], [8.39, 2.67, 0.88], [9.33, 2.7, 3.57], [4.96, 7.76, 9.44], [4.55, 6.01, 2.97], [8.66, 3.66, 8.6], [10.0, 0.68, 8.6], [7.05, 5.91, 9.07], [1.81, 0.57, 7.7], [1.63, 0.02, 4.95], [4.05, 2.62, 3.12], [2.62, 8.2, 3.74], [5.65, 0.38, 2.26], [9.86, 3.21, 6.2], [7.04, 5.67, 5.46], [5.47, 8.27, 4.39], [10.15, 0.32, 3.32], [2.94, 4.34, 1.67], [4.68, 8.4, 1.48], [9.18, 5.72, 3.87], [8.01, 8.65, 5.08], [1.29, 2.31, 3.07], [6.12, 3.58, 8.85], [9.67, 0.55, 6.13], [7.09, 0.34, 7.08], [6.15, 8.25, 7.15], [7.7, 0.73, 9.42], [6.57, 3.55, 3.36], [0.33, 5.88, 9.24], [7.6, 8.52, 9.9], [3.51, 4.05, 9.34], [4.51, 10.08, 7.25], [1.19, 3.33, 8.58], [1.97, 8.42, 1.29], [8.9, 5.97, 7.23], [0.42, 0.34, 0.57], [8.44, 0.13, 1.48], [5.24, 0.17, 10.0], [1.84, 5.76, 3.83], [4.06, 4.46, 5.2], [2.99, 1.27, 10.29], [5.72, 2.84, 0.65], [10.5, 7.86, 5.87], [4.1, 2.26, 7.37], [2.15, 8.65, 6.8], [7.3, 3.05, 6.27], [9.88, 7.99, 0.44], [2.92, 6.34, 10.35], [0.86, 6.04, 1.32], [3.74, 7.03, 6.06], [8.54, 5.69, 0.59], [10.26, 8.56, 8.62], [2.6, 8.9, 9.29], [2.15, 2.64, 5.64], [0.84, 2.84, 0.58], [1.53, 5.37, 6.62], [7.75, 7.9, 2.26], [7.29, 0.39, 4.28], [4.65, 0.36, 4.83]], "Sc": [[1.71, 4.59, 10.39], [6.78, 1.09, 0.74], [8.14, 3.89, 4.52], [2.69, 2.13, 1.71], [0.25, 1.79, 4.87], [3.27, 4.06, 6.98], [6.44, 9.71, 8.68], [4.63, 2.28, 9.3], [5.13, 6.22, 4.9], [9.25, 9.92, 10.15], [5.06, 4.2, 2.17], [8.83, 6.91, 9.3], [4.46, 9.45, 3.23], [5.79, 1.69, 3.76], [2.59, 3.84, 4.01], [6.41, 7.53, 0.82]]}}, "density": {"method": "The volume that VASP's r²SCAN+rVV10 gave after the learned potential's quench.", "known_error": "It was 4% from the measured density (root mean square) in 45 oxide glasses and dense films.", "g_per_cm3": 7.31}, "thermal_conductivity": {"method": "Calculated by the harmonic theory of Allen and Feldman, in r²SCAN+rVV10 without spin, by our plane-wave PAW DFT code. That relaxed the cell's atoms again at its volume, to 0.003 eV/Å, and found its force constants by perturbation theory, at 500 eV and Γ. They were interpolated to 4×4×4 wavevectors, with the long-ranged forces of the Born charges. A mode's diffusivity sums its couplings to the others by the heat flux, and we gave that sum's delta function a Gaussian's standard deviation of 1.2 meV, which is four spacings of the lower half of the modes. The modes have Bose–Einstein statistics, and the structure is frozen at every temperature. Anharmonicity, the long free paths of sound waves, any electrons' heat and a film's interfaces are left out.", "known_error": "It usually reads low, and it failed its check on films. For about 55 bulk oxide glasses at room temperature, it gave a median 0.8 of the measured value, and 0.65 to 1.1 for eight in ten. About a quarter of those were measured as diffusivities, which we multiplied by our own heat capacities. For 19 oxide and nitride films the median was 0.8 too, but that range was 0.5 to 1.6, and it predicted the changes between one laboratory's films no better than assuming none. In–Zn and In–Ga–Zn oxides read 0.45 to 0.75, and no oxide of Hf or Zr could be checked. Other temperatures are nearly unchecked, and the cold values can be much lower still, as Si₃N₄'s was at 100 K.", "at_300_k_w_per_m_k": 0.932, "along_x_y_and_z_at_300_k_w_per_m_k": [0.952, 0.89, 0.954], "by_temperature_w_per_m_k": {"100 K": 0.435, "150 K": 0.624, "200 K": 0.764, "250 K": 0.863, "300 K": 0.932, "400 K": 1.02, "500 K": 1.06, "600 K": 1.09}}, "dielectric_response": {"method": "Perturbation theory in r²SCAN+rVV10 by our DFT code, on a shifted 2×2×2 mesh, with the ions' part from the harmonic modes at Γ. One soft mode can dominate that part in a cell.", "known_error": "These weren't themselves checked against measurements. In 356 oxide cells both constants were a median 2% above those of a method in VASP, whose static constant erred by about 25% against measured oxides. That one was 1.6 to 1.8 times too high for five of nine films with much La or Zr, and only 0.4 to 0.6 of the four highest measured constants, those of Nb₂O₅, SrTa₂O₆, LaLuO₃ and a bismuth borate.", "electronic_dielectric_constant": 4.44, "static_dielectric_constant": 20.2, "mean_born_charges_e": {"Hf": 4.97, "O": -2.5, "Sc": 3.79}}, "notes_on_the_results": {"remarks": ["2 of the 6 melts showed Bragg peaks at first, and ended amorphous only when cooled again, faster."]}, "run_times": ["r²SCAN+rVV10 relaxation, perturbation theory with a field and Allen–Feldman sums in our DFT code (97 atoms): 649 s on 16 vCPUs (AMD EPYC)."]}